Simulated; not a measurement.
{"formula": "CeHBr2", "space_group": "P6_3/mmc", "property": "effective masses", "method": {"name": "r²SCAN+rVV10 without spin–orbit coupling or phonons, as the bare bands' conductivity masses, averaged over each edge's carriers at 300 K", "program": "The DFT code and BoltzTraP2 26.3.1"}, "notes": ["A carrier's mass is the harmonic mean over directions.", "The distance to the next band is the least at one k-point, among the states within 0.1 eV of the edge.", "The masses are averaged over magnetic domains.", "The moments are held in their order, which a real crystal may have lost at 300 K. Another order, even of nearly the same energy, can halve or double a heavy mass.", "Values are capped at 50 mₑ. A heavier mass is only rough, and the interpolation's noise can make it far too light.", "The magnetic cell is 4 times as large as the crystal's primitive cell. That folds the bands, so the next band can be the same one, brought from another wavevector.", "The remaining notes are on the crystal's structure and ground state.", "r²SCAN leaves the 4f electron of trivalent Ce at the Fermi level, which can make an insulator a metal. A partly filled 4f shell has several states in r²SCAN, and a calculation can end in one that is up to 0.1 eV per atom above the lowest.", "r²SCAN+rVV10 can choose the wrong magnetic order, or give one to a crystal that really has none."], "caution": "Some of these results are doubtful; see the notes after them.", "structure": {"cell": {"a": 4.034, "c": 13.953}, "sites": [["Ce", "2b", 0, 0, 0.25], ["H", "2c", "1/3", "2/3", 0.25], ["Br", "4f", "1/3", "2/3", 0.6108]], "relaxed_in": "r²SCAN+rVV10", "starting_structure": "a calculated one, made by putting other elements into a structure from the Materials Project or the Crystallography Open Database and relaxing it with the learned potential PET-OMat"}, "values": {"electron_mass_mₑ": "over 50", "electron_masses_by_direction_mₑ": {"in the ab plane": "over 50", "along c": "over 50"}, "electron_density_of_states_mass_mₑ": 39, "effective_density_of_conduction_states_at_300_K_per_cm3": 6.2e+21, "distance_to_the_next_conduction_band_of_its_spin_eV": 0.0, "hole_mass_mₑ": 49, "hole_masses_by_direction_mₑ": {"in the ab plane": 34, "along c": "over 50"}, "hole_density_of_states_mass_mₑ": 18, "effective_density_of_valence_states_at_300_K_per_cm3": 1.9e+21, "distance_to_the_next_valence_band_of_its_spin_eV": 0.0}, "ground_state": {"method": "r²SCAN+rVV10", "program": "dft", "energy_above_hull_meV_per_atom": 0, "magnetic_order": "antiferromagnetic", "kind_of_order_is_decided_in_this_method": false}, "notes_on_the_results": {"notes": ["Electrons: 140 mₑ in the ab plane and 3700 along c, with a harmonic mean of 210. Their density-of-states mass, with all bands and valleys, is 39.3 mₑ. Two bands of one spin meet at the edge, to within 5 meV.", "Holes: 33.5 mₑ in the ab plane and 790 along c, with a harmonic mean of 49.2. Their density-of-states mass, with all bands and valleys, is 18.1 mₑ. At the edge's own wavevector, the next band of its spin lies 0.01 eV lower. Among the states within 0.1 eV of the edge, that vertical distance falls to zero.", "The gap of these bands, 0.92 eV, is well under HSE06's, 4.09, so their edges may be other states than the real ones, or have other shapes.", "The conduction band may be cerium's 4f, which r²SCAN misplaces.", "A check of the slopes at some points suggests that the interpolation makes the electrons about 11% too heavy.", "The remaining notes are on the crystal's structure and ground state.", "The magnetic order is undecided, since the states that were compared may fill their orbitals differently.", "In its magnetic order, a distortion strains the crystal by up to 0.4% and shifts atoms by up to 0.01 Å, which is averaged out in the structure that is given.", "Beside the open 4f shell of trivalent Ce, the gap in r²SCAN+rVV10 usually opens at the 4f levels, and one of this size was typically a third of HSE06's in our tests."], "on_the_method": {"known_error": "We have no test on magnets or on bands as narrow as its electrons' and holes', whose masses depend strongly on the functional, and whose real carriers often hop as small polarons."}}, "run_times": {"this_property": ["r²SCAN+rVV10 single point with band energies, 4 runs (32 atoms, 108 k-points, spin-polarised): from 3.9 min (bands at 64 k-points) to 8.9 min (bands at 320 k-points) on 16 vCPUs (Intel Xeon), summing to 26 min.", "BoltzTraP2, band interpolation and Boltzmann transport (32 atoms, 32 bands, 52 irreducible k-points): 6 s on 4 vCPUs (AMD EPYC).", "Together these used 6.9 vCPU-hours."]}}